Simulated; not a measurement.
{"material": "amorphous Hf₈₄Al₈La₈ oxide", "family": "amorphous high-κ oxides", "design": {"base": "Hf", "second": "La", "second_percent": 8, "third": "Al", "third_percent": 8, "fourth": null, "fourth_percent": 0, "nitrogen": 0}, "nominal_atomic_percent": {"Al": 2.74, "Hf": 28.77, "La": 2.74, "O": 65.75}, "method": "One cell of this glass, which learned potentials quenched from the melt and DFT then relaxed. One cell's values scatter about the glass's. Springs kept the hot anions from pairing. So fast a quench leaves more disorder than a real glass has, and the composition may really crystallise or unmix. VASP then calculated the cells in r²SCAN+rVV10 at one k-point, without spin. A cell counts as relaxed if no force is over 0.15 eV/Å. A learned potential proposes how the ions follow a strain or a field, and directions in which it slides are pinned. That can leave one cell's modulus a fifth too high. The moduli are Voigt's averages, an upper bound. Neighbours are counted within 1.32 times the cation's usual distance to its three nearest anions, and their means are over the cations. The mean bond length averages each kind of bond's median. The formation energy is from the elements' crystals and molecules, whose runs had their own cutoff and k-meshes, with no correction. The electrons' responses are plain r²SCAN's. The spectrum is of independent electrons on a finer mesh, with the empty bands raised by HSE06's shift. Tauc's line is fitted where α is 30,000 to 200,000 per cm, and no gap is given where it ends well below the cells' lowest transitions. The index is at 633 nm, from ε∞ in a finite field, with that spectrum's dispersion.", "check_against_measurements": {"summary": "Against measurements on dense films and bulk glasses of oxides and oxynitrides, this method's mean error, and its root-mean-square error in a change, were: density 1% low and 5% (45 cases); Young's modulus 18% low and 21% (29 cases); index 1% high and 3% (34 cases); dielectric constant κ 3% low and 37% (76 cases); Tauc gap 13% low and 23% (31 cases, and 1 with no value). Over amorphous materials of all sorts, they were 1% high and 2% for 50 bond lengths, and 1% high and 13% for 53 coordination numbers. No formation energy or thermal conductivity was compared.", "properties": {"density": {"bar": "met", "least_change_taken_as_resolved": "12%"}, "Young's modulus": {"bar": "missed, with an error in a change of 21% (23% among films), against a bar of 11% and 64% for predicting no change", "least_change_taken_as_resolved": "26%"}, "refractive index": {"bar": "missed, with an error in a change of 4.1% among films, against a bar of 3.5% and 19% for predicting no change", "least_change_taken_as_resolved": "7%"}, "dielectric constant κ": {"bar": "missed, with an error in a change of 37% (45% among films), against a bar of 15% and 90% for predicting no change", "least_change_taken_as_resolved": "57%"}, "Tauc gap": {"bar": "missed, with an error in a change of 23%, against a bar of 9% and 39% for predicting no change", "least_change_taken_as_resolved": "26%"}, "mean bond length": {"bar": "missed, with an error in a change of 2.7% among films, against a bar of 2% and 22% for predicting no change", "least_change_taken_as_resolved": "4%"}, "mean coordination number": {"bar": "missed, with an error in a change of 13% (15% among films), against a bar of 10% and 69% for predicting no change", "least_change_taken_as_resolved": "17%"}}}, "atoms_in_the_cell": {"Al": 3, "Hf": 29, "La": 3, "O": 67}, "density_g_per_cm3": 9.018, "youngs_modulus_gpa": 134.991, "mean_coordination": 6.4, "mean_bond_length_angstrom": 2.139, "formation_energy_ev_per_atom": -3.698, "static_dielectric_constant": 21.089, "refractive_index": 2.086, "tauc_gap_ev": 5.301, "bulk_modulus_gpa": 148.779, "shear_modulus_gpa": 50.042, "electronic_dielectric_constant": 4.229, "hse06_gap_between_levels_at_gamma_ev": 5.216, "failures": [], "structure_from_the_learned_potential": {"cubic_cell_side_angstrom": 10.764, "positions_angstrom": {"Al": [[5.162, 5.353, 7.573], [6.134, 3.596, 10.478], [7.865, 9.288, 7.24]], "Hf": [[3.275, 7.871, 1.983], [9.324, 1.329, 8.446], [8.104, 6.548, 5.602], [0.288, 4.267, 8.988], [6.743, 5.086, 2.166], [7.086, 9.645, 4.317], [6.706, 0.198, 9.429], [0.153, 4.794, 5.801], [7.528, 3.582, 7.358], [10.154, 4.176, 2.25], [1.662, 1.6, 7.434], [4.525, 8.672, 7.852], [0.432, 6.622, 0.62], [4.863, 1.523, 1.578], [2.768, 4.801, 2.888], [3.475, 5.932, 10.001], [4.518, 3.119, 5.232], [3.907, 2.894, 9.074], [8.38, 2.615, 4.591], [2.912, 10.158, 10.283], [8.446, 0.687, 1.53], [8.768, 7.977, 2.112], [5.872, 8.927, 0.947], [10.368, 10.633, 5.612], [1.249, 2.16, 0.376], [1.0, 7.34, 4.344], [1.267, 1.991, 3.735], [5.013, 6.83, 4.625], [0.783, 9.943, 1.991]], "La": [[7.793, 6.748, 9.561], [3.554, 10.305, 4.515], [0.478, 7.751, 7.876]], "O": [[9.594, 9.853, 1.407], [8.609, 10.231, 8.503], [6.989, 7.085, 1.427], [0.279, 2.098, 9.28], [6.088, 3.097, 1.508], [5.528, 1.954, 9.985], [7.892, 1.003, 3.507], [6.965, 5.641, 7.219], [0.798, 5.428, 3.253], [2.674, 8.877, 8.67], [2.098, 0.698, 2.553], [8.242, 3.872, 2.927], [0.239, 0.17, 7.555], [4.704, 5.112, 5.823], [8.386, 1.191, 10.347], [1.682, 0.97, 5.493], [4.857, 9.918, 9.726], [7.328, 9.512, 2.316], [6.509, 7.988, 5.559], [4.417, 1.924, 3.531], [6.572, 2.933, 5.519], [3.99, 9.92, 1.407], [9.08, 3.538, 8.609], [10.382, 5.603, 7.646], [5.008, 8.264, 3.113], [0.978, 3.449, 7.147], [10.134, 2.088, 1.59], [7.291, 1.657, 8.01], [4.475, 7.438, 0.365], [2.484, 6.026, 1.196], [3.58, 4.845, 8.262], [1.095, 0.157, 0.189], [4.478, 4.347, 10.654], [0.517, 8.857, 5.656], [3.959, 8.269, 5.978], [0.097, 7.893, 2.362], [3.282, 1.701, 0.396], [6.368, 0.329, 0.911], [8.644, 7.728, 7.321], [1.834, 8.559, 0.625], [4.795, 5.084, 2.937], [7.17, 8.93, 10.231], [0.002, 4.522, 0.278], [6.226, 9.74, 7.675], [10.002, 6.429, 4.983], [8.749, 4.403, 5.823], [5.863, 3.922, 8.542], [9.371, 5.998, 1.721], [1.589, 3.309, 2.083], [8.511, 8.053, 4.003], [10.653, 0.293, 3.697], [6.837, 5.918, 4.101], [7.264, 4.855, 0.099], [1.456, 6.188, 9.548], [3.741, 2.397, 6.908], [2.111, 3.544, 9.811], [2.544, 3.551, 4.523], [10.441, 3.229, 4.201], [1.524, 6.267, 5.965], [2.905, 0.955, 8.818], [8.454, 10.026, 5.748], [4.99, 6.882, 8.576], [9.936, 7.458, 10.151], [2.991, 6.68, 3.752], [2.07, 8.939, 3.331], [9.345, 1.73, 6.222], [5.596, 10.673, 4.934]]}}, "structure_relaxed_by_dft": {"cubic_cell_side_angstrom": 10.749, "positions_angstrom": {"Al": [[5.165, 5.346, 7.574], [6.124, 3.583, 10.483], [7.848, 9.278, 7.223]], "Hf": [[3.276, 7.863, 1.988], [9.311, 1.321, 8.44], [8.105, 6.529, 5.595], [0.293, 4.273, 8.969], [6.731, 5.072, 2.168], [7.074, 9.629, 4.309], [6.697, 0.198, 9.414], [0.16, 4.771, 5.791], [7.519, 3.572, 7.355], [10.14, 4.171, 2.239], [1.648, 1.6, 7.442], [4.521, 8.658, 7.866], [0.441, 6.612, 0.626], [4.837, 1.502, 1.569], [2.759, 4.795, 2.878], [3.475, 5.922, 9.988], [4.504, 3.138, 5.225], [3.909, 2.882, 9.056], [8.358, 2.622, 4.585], [2.908, 10.148, 10.273], [8.426, 0.675, 1.537], [8.759, 7.966, 2.104], [5.867, 8.914, 0.954], [10.349, 10.631, 5.595], [1.239, 2.157, 0.37], [0.993, 7.331, 4.339], [1.274, 1.997, 3.724], [5.004, 6.829, 4.628], [0.771, 9.936, 1.981]], "La": [[7.779, 6.738, 9.545], [3.525, 10.283, 4.532], [0.472, 7.752, 7.867]], "O": [[9.581, 9.831, 1.383], [8.585, 10.217, 8.491], [6.978, 7.075, 1.432], [0.29, 2.093, 9.256], [6.073, 3.082, 1.522], [5.52, 1.943, 9.992], [7.894, 0.994, 3.514], [6.962, 5.626, 7.215], [0.797, 5.43, 3.216], [2.664, 8.857, 8.667], [2.091, 0.7, 2.526], [8.231, 3.861, 2.919], [0.227, 0.164, 7.545], [4.703, 5.121, 5.828], [8.375, 1.177, 10.336], [1.663, 0.977, 5.489], [4.851, 9.896, 9.725], [7.337, 9.505, 2.312], [6.504, 7.976, 5.562], [4.358, 1.954, 3.514], [6.555, 2.942, 5.516], [3.991, 9.916, 1.42], [9.079, 3.525, 8.594], [10.358, 5.605, 7.63], [5.017, 8.254, 3.109], [0.984, 3.454, 7.139], [10.127, 2.076, 1.59], [7.276, 1.651, 7.995], [4.468, 7.436, 0.363], [2.484, 6.021, 1.19], [3.584, 4.84, 8.257], [1.086, 0.155, 0.174], [4.471, 4.334, 10.651], [0.504, 8.848, 5.642], [3.954, 8.27, 5.977], [0.098, 7.886, 2.359], [3.267, 1.679, 0.371], [6.36, 0.32, 0.914], [8.636, 7.723, 7.302], [1.838, 8.551, 0.631], [4.785, 5.077, 2.945], [7.167, 8.909, 10.218], [0.007, 4.501, 0.274], [6.212, 9.728, 7.665], [9.993, 6.403, 4.958], [8.746, 4.39, 5.817], [5.858, 3.911, 8.542], [9.363, 5.991, 1.712], [1.586, 3.306, 2.077], [8.506, 8.043, 4.003], [10.638, 0.289, 3.673], [6.832, 5.914, 4.092], [7.26, 4.839, 0.108], [1.457, 6.169, 9.535], [3.74, 2.402, 6.898], [2.116, 3.526, 9.78], [2.518, 3.577, 4.531], [10.426, 3.221, 4.19], [1.525, 6.25, 5.947], [2.917, 0.929, 8.784], [8.436, 10.018, 5.74], [5.0, 6.869, 8.575], [9.93, 7.444, 10.137], [2.991, 6.672, 3.748], [2.064, 8.929, 3.32], [9.335, 1.728, 6.208], [5.577, 10.682, 4.892]]}}, "run_times": ["melt and quench on the learned potential PET-MAD-S 1.6 (with VASP's single points, to correct its pressure), 6 runs (97 to 102 atoms): 6,976 to 9,475 s each on 4 vCPUs (AMD EPYC).", "r²SCAN+rVV10 relaxation in VASP, 6 runs (97 to 102 atoms): 514 to 1,126 s each on 16 vCPUs (AMD EPYC).", "r²SCAN response to a field in VASP, 4 runs (97 to 102 atoms): 1,814 to 3,745 s each on 16 vCPUs (AMD EPYC).", "r²SCAN+rVV10 force constants in VASP, 4 runs (97 to 102 atoms): 679 to 1,769 s each on 16 vCPUs (AMD EPYC).", "r²SCAN+rVV10 elastic constants in VASP, 6 runs (97 to 102 atoms): 1,556 to 3,986 s each on 16 vCPUs (AMD EPYC).", "HSE06 levels in VASP, 4 runs (97 to 102 atoms): 255 to 459 s each on 16 vCPUs (AMD EPYC).", "r²SCAN optical spectrum in VASP, 4 runs (97 to 102 atoms): 718 to 1,107 s each on 16 vCPUs (AMD EPYC)."]}